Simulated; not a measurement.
{"title": "Selective deposition: Hf(MeCp)₂Me(OMe) [methoxo(methyl)bis(methylcyclopentadienyl)hafnium] on a layer of the inhibitor hexyne [3-hexyne] on bare Ru(0001)", "layer": {"each_molecule_binds_by": "hexyne → C₆H₉* + ½ H₂", "molecules_in_the_full_cell": 5, "molecules_per_nm2": 3.2, "note": "The layer is taken as given here, whether or not it would form and last at a process's temperature."}, "notation": "A star marks what is bound to the surface, and an inhibitor's group is written as its formula in square brackets.", "series": [{"series": "Selective deposition: Hf(MeCp)₂Me(OMe) [methoxo(methyl)bis(methylcyclopentadienyl)hafnium] on a layer of hexyne [3-hexyne] on each surface", "what_changes": "the surface"}, {"series": "Selective deposition: each precursor on a layer of hexyne [3-hexyne] on bare Ru(0001)", "what_changes": "the precursor"}, {"series": "Selective deposition: Hf(MeCp)₂Me(OMe) [methoxo(methyl)bis(methylcyclopentadienyl)hafnium] on a layer of each inhibitor on bare Ru(0001)", "what_changes": "the inhibitor"}], "method": {"slab": "The slab was cut from the bulk crystal, with 4 atomic layers. The lowest 2 are held at the bulk's places. Its pattern was then repeated in a wider cell. Learned potentials proposed the layer's packing. For this record DFT relaxed all but the 50 held atoms of the slab's 175 (Ru₁₀₀C₃₀H₄₅), in a periodic cell of 13.49 by 13.49 Å at 120° (1.57 nm²) that is 32.5 Å high. Those atoms and that height are the full layer's.", "dft": "Plane-wave PAW DFT, with a cutoff of 540 eV (around which the plane waves fade out), a 2×2 mesh of k-points shifted from Γ by 0.5 and 0.5 of a step, Gaussian smearing of 0.2 eV and a dipole correction. Each gas is one molecule in a box, at the same cutoff. Structures were converged on r²SCAN+rVV10's own forces, to 0.05 eV/Å, or at worst 0.1, unless a doubt says otherwise, by our optimiser, in which a learned potential only chooses the next point. Each energy is then a single point with a search for lower electronic states, magnetic ones included. The values in optB88-vdW and rev-vdW-DF2 are such single points on r²SCAN+rVV10's structures, and not those methods' own minima or saddles.", "search": "The structures were proposed by the potential PET-MAD (PET-MAD-S 1.6, learned from r²SCAN without spin), with D3(BJ) added. For binding, the whole precursor was dropped on the layer from up to 28 starts, and the lowest were briefly annealed with the layer. A reaction's own start counts as bound too, unless the potential's way in to it has a hump that would hinder it. A lower start behind such a hump is noted, or listed as a reaction if it binds by over 1.8 eV. Each search's energies count from the lowest, in DFT, of a few forms of the layer alone, among them any lower one that it had itself made. These reactions were searched, unless a note says otherwise: the sort that is fastest on the clean face and up to two others, at the roomiest places that the layer leaves, and the likeliest of a few sorts of attack on the inhibitor. For each, the precursor was lowered into the layer from up to 28 starts, held with its bonds half made, and annealed. The lowest structures were climbed to saddles, or scanned along those bonds. Where the top was low, the precursor was also drawn back out by stages, to look for a higher point on its way in. DFT then converged the best path's top and its products, but didn't follow the path between them. A saddle has a negative curvature in DFT along the reacting bonds, and may have soft unstable motions besides. Where none was reached, the top is a structure that springs held, without the springs' energy, which can lie above or below the true saddle. Where the way in has a top too, the values are for the one whose free energy at 500 K is estimated to be higher, and each rate takes whichever is higher by its own method and temperature. A second learned potential also annealed some of the best structures, and its structure is used where DFT found that clearly lower. A lower pose or path, or another reaction altogether, may exist.", "states": "All of these are r²SCAN+rVV10's, unless a key names another method. An atom's number is its place in the cell, and a bonded neighbour is any atom within about 1.3 times the sum of the covalent radii, which at a saddle can be a mere contact. Energies count from the surface before the step, with any arriving gas far away. Atoms' moments are Hirshfeld's. The dipole is the whole cell's, and is positive where its positive end is on top. The room above a site is the mean distance to the inhibitors' nearest heavy atom from points 1.5, 3 and 4.5 Å above it, each counted up to 6 Å. Positions are those of the precursor and the atoms that hold it, with the vacuum along +z.", "rates": "Rates are by transition-state theory, from each named method's energies on r²SCAN+rVV10's structures, with a value for each temperature. The spread is the range of the methods' logarithms. rev-vdW-DF2 and optB88-vdW are close kin, so their agreement shows little. Gases are ideal, with their translation, rigid rotation, symmetry number and spin. Estimated vibrations come from a rule of ours, which turns a gas's rigid motions into soft vibrations and is fitted to calculated ones, so their prefactors are only typical ones. On 919 calculated states, most of them outside that fit, it misses the free energy's thermal part by 12% on average (about 13-fold in a rate at 280 °C), and by far more with bulky ligands, so it's shifted to match a like calculated state where there is one. For a bulky precursor that is bonded or reacting on an insulator's layer, that shift instead comes from fits of ours to how tightly its structure is held, made on about 4,000 calculated states. With each face left out in turn, they miss those states' thermal part by 5% on average (about threefold in a rate at 250 °C). They're less sure in the most crowded states, and at a top that is no saddle. On a conductor's layer the same fits are used, and are less sure, since they were made on insulators. They're corrected there by half of their mean miss on the clean face, for that precursor or else for others. Every site is taken to cover 0.2 nm², to match the calculated one, to ignore its neighbours and to trap each molecule that strikes it while it's empty. Desorption follows from that by detailed balance. “At once” marks a constant over kT/h, about 10¹³ s⁻¹, where this theory fails and no spread is given. A reaction's rate is how fast an unreacted site is converted for good, if that were its only reaction. A product can fall back until its by-product leaves, or until a further step uses it up, which is assumed to take a second. Only the time that a site spends unreacted is counted, so a rate can exceed that step's. An H atom that splits off an arriving molecule on a metal is assumed not to return. The rate includes the wait for a molecule, so it can't exceed the collisions, and methods that all reach that limit may still differ on the barrier. Tunnelling, other conformers and a weakly bound molecule's free gliding are left out, so the spread isn't the whole error. These are single steps on an ideal face, and not rates of growth."}, "known_errors": ["This method's transition states missed our check against measurements: r²SCAN+rVV10 put 18 of 19, mostly of small molecules on silicon and metals, lower against the gas than experiments do, and was off by 0.38 eV on average (76% of their mean size, or 3.7 decades in a rate at 250 °C), and rev-vdW-DF2 by 0.30 eV (59%). A second check judged r²SCAN+rVV10's mean errors by pass marks that we fixed beforehand. Its measurements are mostly of small molecules, and its desorptions mostly of weakly bound ones, near 200 K. The 55 free-energy barriers to desorption from metals were 22% off, mostly too high, which passes, but is no better than guessing one value for all (rev-vdW-DF2 was 30% off, mostly too low, and misses). Without Au and Ag r²SCAN+rVV10's error is 32%, which would miss. The 31 on bare oxides and graphite were 18% off, which passes (rev-vdW-DF2 was 29% off, and misses). The 20 prefactors of desorption were 1.5 decades off, mostly too high, which only just passes, but is no better than guessing one value for all. The 16 free-energy barriers to a first reaction on metals were 26% off, mostly too low, which misses (rev-vdW-DF2 was 26% off, mostly too low, and misses). The 14 free-energy barriers to a layer's decomposition on metals were 51% off, mostly too high, which misses, and is no better than guessing one value for all (rev-vdW-DF2 was 50% off, and misses). The worst was four times too high, in a perfect layer that left its fragments no free site, and 3 more layers gave no value. The 10 chances that a precursor reacts at a collision were 4.2 decades off, too high in 8, which misses, and is no better than guessing one value for all (rev-vdW-DF2 was 4.0 decades off, too high in 8, and misses). About half of those references are our estimates from the dose that saturates a face, whereas the calculation is for its best site. The 12 chances that H₂ or CH₄ reacts at a collision with a metal were 1.6 decades off, too high in 12, which passes (rev-vdW-DF2 was 1.0 decades off, too high in 10, and passes). The 43 full layers' densities were 27% off, which misses. On metals the outcome was right for 42 of 43 molecules that react on heating, and 18 of 27 that leave whole, which misses. Another 5 of its slowest cases hadn't ended. No rate was checked for a precursor of Mo, Ru or Hf, on a native oxide, or for any precursor on a layer.", "The layer is one packing in a small periodic cell, on an ideal slab, and a missing molecule repeats in every cell. A real layer has a range of gaps, and boundaries and dirt, and can spread aside to make room. A co-reactant can also change it, as by hydrolysing a silane's remaining ligands. So these numbers don't say whether a real film grows. No barrier in a layer has been checked against a measurement.", "Forty cases on layers were searched again, from another seed and with twice the effort. In r²SCAN+rVV10, 76 bound states moved by 0.06 eV on average (5% of the binding), and three were lower by 0.2 to 0.9 eV. 126 reactions' tops moved by 0.15 eV (13% of their mean distance from the gas's level): 12 were lower by 0.2 to 1.3 eV, and 14 higher by 0.2 to 1.0. So the fastest rate at 250 °C moved over a hundredfold on 17 of 75 faces. Both searches share their potentials and their rules for sites, and can miss the same path.", "Outside the rates, energies are electronic ones, extrapolated to no smearing, with no zero-point, thermal or entropy terms and no spin–orbit coupling. They hold for this slab and coverage, and the slab's size wasn't varied for this case.", "These are calculated steps on ideal slabs, and no forecast of whether or where a film grows, even where the methods agree. A rule that we built on such steps called 22 of 50 published cases of selective deposition rightly (44%), where always saying “no selectivity” gets 25."], "on_the_full_layer": {"the_layer_alone": {"room_above_the_roomiest_site_Å": 2.4, "work_function_eV": 3.4, "dipole_e_Å": 1.52}, "binding": {"value": {"quantity": "adsorption energy of the whole precursor, which is negative where it binds", "eV": {"r²SCAN+rVV10": -0.73, "optB88-vdW": -0.93, "rev-vdW-DF2": -0.64}, "agreement": "The slab's 3 methods with dispersion agree on the sign, and span 0.29 eV, or 40% of r²SCAN+rVV10's value."}, "held_by": "no bond or hydrogen bond, going by distances", "shortest_distances_Å": {"its H to an inhibitor's H": 2.05}, "height_of_its_Hf_above_the_undisturbed_layer's_highest_heavy_atom_Å": 3.1, "bader_charge_of_the_bound_molecule_e": 0.0}, "reactions": [{"sort": "scission of one of its C–H bonds", "equation": "Hf(MeCp)₂Me(OMe) → C₁₄H₁₉HfO* + H*, by C–H scission", "outcome": "DFT converged a saddle, which in the learned potential leads from the whole precursor to the products. On the way in between the inhibitors, the potential found no hump that lay above both its own top of the reaction and a level 1.1 eV under the gas.", "doubts": ["Some of these results are doubtful; see the notes after them."], "values": [{"quantity": "energy of the saddle, from the layer and the gas apart", "eV": {"r²SCAN+rVV10": 1.33, "optB88-vdW": 1.33, "rev-vdW-DF2": 1.58}, "agreement": "The slab's 3 methods with dispersion agree on the sign, and span 0.25 eV, or 19% of r²SCAN+rVV10's value."}, {"quantity": "barrier, from the bound precursor to the saddle", "eV": {"r²SCAN+rVV10": 2.06, "optB88-vdW": 2.27, "rev-vdW-DF2": 2.22}, "agreement": "The slab's 3 methods with dispersion span 0.21 eV, or 10% of r²SCAN+rVV10's value."}, {"quantity": "that top less the same reaction's on the clean face, each from its own reactants apart, in its own cell and at its own best site, which needn't be the same one", "eV": {"r²SCAN+rVV10": 3.65, "optB88-vdW": 2.91, "rev-vdW-DF2": 3.3}, "agreement": "The slab's 3 methods with dispersion agree on the sign, and span 0.74 eV, or 20% of r²SCAN+rVV10's value."}, {"quantity": "reaction energy with all the products on the surface, from the layer and the gas apart", "eV": {"r²SCAN+rVV10": 0.45, "optB88-vdW": 0.41, "rev-vdW-DF2": 0.67}, "agreement": "The slab's 3 methods with dispersion agree on the sign, and span 0.26 eV, or 58% of r²SCAN+rVV10's value."}], "states": [{"state": "the reaction's top", "energy_eV": 1.33, "lengths_Å": {"C207–H209": 1.85, "H209–Ru94": 2.05, "C207–Ru90": 2.51}, "height_of_its_Hf_above_the_undisturbed_layer's_highest_heavy_atom_Å": 1.6, "bonded_neighbours_Å": {"Ru90": "H209 1.73, C207 2.51, 9 Ru at 2.66 to 2.75", "Ru94": "C104 2.21, 9 Ru at 2.61 to 2.73", "C207": "H211 1.09, H210 1.09, O208 1.37, Ru90 2.51", "H209": "Ru90 1.73"}, "bader_charges_e": {"Ru90": 0.09, "Ru94": 0.16, "C207": 0.48, "H209": -0.13}, "work_function_eV": 3.12, "dipole_e_Å": 1.76}, {"state": "the products on the surface", "energy_eV": 0.45, "lengths_Å": {"C207–H209": 6.51, "H209–Ru94": 1.85, "C207–Ru90": 8.17}, "height_of_its_Hf_above_the_undisturbed_layer's_highest_heavy_atom_Å": 3.2, "bonded_neighbours_Å": {"Ru90": "H209 1.87, 9 Ru at 2.57 to 2.71", "Ru94": "H209 1.85, C104 2.23, 9 Ru at 2.64 to 2.72", "C207": "H210 1.08, H211 1.09, O208 1.32", "H209": "Ru94 1.85, Ru90 1.87, Ru89 1.91"}, "bader_charges_e": {"Ru90": 0.05, "Ru94": 0.18, "C207": 0.57, "H209": -0.27}, "moments_muB": {"cell": 1.0, "Ru90": 0.0, "Ru94": 0.0, "C207": 0.61, "H209": 0.0}, "work_function_eV": 3.11, "dipole_e_Å": 1.78}], "positions_Å": {"the reaction's top": "Ru90 -1.31 5.47 12.46; Ru94 0.01 7.79 12.35; Hf176 -1.23 5.94 18.12; C177 -2.30 4.48 19.94; C178 -1.78 3.59 18.96; C179 -0.77 2.51 19.21; C180 -2.51 3.83 17.77; C181 -3.46 4.84 18.02; C182 -3.33 5.24 19.36; H183 -1.96 4.54 20.96; H184 0.10 2.59 18.56; H185 -1.22 1.53 19.03; H186 -0.43 2.53 20.24; H187 -2.36 3.35 16.82; H188 -4.15 5.24 17.30; H189 -3.91 6.01 19.85; C190 1.18 6.78 18.11; C191 0.57 7.58 19.09; C192 0.51 9.07 19.10; C193 0.17 6.72 20.15; C194 0.57 5.41 19.83; C195 1.16 5.43 18.55; H196 1.60 7.13 17.18; H197 1.36 9.47 19.66; H198 -0.40 9.44 19.58; H199 0.56 9.49 18.09; H200 -0.34 7.04 21.05; H201 0.43 4.54 20.45; H202 1.57 4.58 18.02; C203 -2.38 7.85 18.43; H204 -2.50 8.10 19.49; H205 -1.90 8.71 17.95; H206 -3.39 7.77 18.00; C207 -0.99 5.28 14.95; O208 -1.10 5.96 16.13; H209 -1.03 6.64 13.70; H210 -1.73 4.47 14.86; H211 0.03 4.96 14.75"}, "notes_on_the_results": {"doubts": ["Its product has a HfC₁₄H₁₉O with no bond to the face or the layer. Whether that would stay wasn't calculated."]}}, {"sort": "scission of its Hf–Me bond", "equation": "Hf(MeCp)₂Me(OMe) → Hf(MeCp)₂(OMe)* + Me*", "outcome": "DFT converged a saddle. On the way in between the inhibitors, the potential found no hump that lay above both its own top of the reaction and a level 1.1 eV under the gas.", "doubts": ["Some of these results are doubtful; see the notes after them."], "values": [{"quantity": "energy of the saddle, from the layer and the gas apart", "eV": {"r²SCAN+rVV10": 1.69, "optB88-vdW": 1.59, "rev-vdW-DF2": 1.89}, "agreement": "The slab's 3 methods with dispersion agree on the sign, and span 0.30 eV, or 18% of r²SCAN+rVV10's value."}, {"quantity": "barrier, from the bound precursor to the saddle", "eV": {"r²SCAN+rVV10": 2.43, "optB88-vdW": 2.53, "rev-vdW-DF2": 2.53}, "agreement": "The slab's 3 methods with dispersion span 0.10 eV, or 4% of r²SCAN+rVV10's value."}, {"quantity": "reaction energy with all the products on the surface, from the layer and the gas apart", "eV": {"r²SCAN+rVV10": 0.25, "optB88-vdW": 0.3, "rev-vdW-DF2": 0.47}, "agreement": "The slab's 3 methods with dispersion agree on the sign, and span 0.22 eV, or 88% of r²SCAN+rVV10's value."}], "states": [{"state": "the reaction's top", "energy_eV": 1.69, "lengths_Å": {"Hf176–C203": 2.92, "C203–Ru76": 2.35}, "height_of_its_Hf_above_the_undisturbed_layer's_highest_heavy_atom_Å": 1.4, "bonded_neighbours_Å": {"Ru76": "C148 2.12, C149 2.21, C203 2.35, 9 Ru at 2.58 to 3.10", "Hf176": "O208 1.92, 10 C at 2.47 to 2.53", "C203": "H206 1.08, H205 1.08, H204 1.09, Ru76 2.35"}, "bader_charges_e": {"Ru76": 0.3, "Hf176": 2.24, "C203": -0.31}, "work_function_eV": 2.18, "dipole_e_Å": 2.58}, {"state": "the products on the surface", "energy_eV": 0.25, "lengths_Å": {"Hf176–C203": 5.7, "C203–Ru76": 2.12}, "height_of_its_Hf_above_the_undisturbed_layer's_highest_heavy_atom_Å": 2.7, "bonded_neighbours_Å": {"Ru76": "C203 2.12, C149 2.19, C148 2.26, 9 Ru at 2.61 to 2.87", "Hf176": "O208 1.93, 10 C at 2.45 to 2.52", "C203": "H205 1.10, H206 1.14, H204 1.14, Ru76 2.12, Ru96 2.29, Ru80 2.40"}, "bader_charges_e": {"Ru76": 0.31, "Hf176": 1.94, "C203": -0.32}, "moments_muB": {"cell": 0.93, "Ru76": 0.0, "Hf176": 0.64, "C203": 0.0}, "work_function_eV": 3.1, "dipole_e_Å": 1.78}], "notes_on_the_results": {"doubts": ["Its saddle wasn't followed down to the reactants and the products.", "Its product has a HfC₁₃H₁₇O with no bond to the face or the layer. Whether that would stay wasn't calculated."]}}], "not_searched": ["No attack on the inhibitor was searched, since none of the usual sorts suits it and this precursor."], "rates": {"celsius": [150, 250, 350], "gas_pressure_Pa": 10, "log10_collisions_with_a_site_per_second": [4.1, 4.1, 4.0], "the_whole_molecule": {"vibrations": "estimated", "entropy_of_adsorption_J_per_mol_K_at_250_C_and_1_bar": -209, "desorption": {"log10_prefactor_per_second_at_250_C": 18.8, "arrhenius_activation_energy_eV_at_250_C": {"r²SCAN+rVV10": 0.62, "optB88-vdW": 0.82}, "log10_rate_constant_per_second": {"r²SCAN+rVV10": [11.3, 12.8, "at once"], "rev-vdW-DF2": [12.4, "at once", "at once"], "optB88-vdW": [8.9, 10.8, 12.1], "spread": [3.5, null, null]}}, "log10_share_of_sites_taken_if_it_did_not_react": {"r²SCAN+rVV10": [-7.2, -8.7, -9.7], "rev-vdW-DF2": [-8.3, -9.6, -10.4], "optB88-vdW": [-4.8, -6.8, -8.1], "spread": [3.5, 2.8, 2.3]}}, "reactions": [{"equation": "Hf(MeCp)₂Me(OMe) → C₁₄H₁₉HfO* + H*, by C–H scission", "note": "By r²SCAN+rVV10 at 150 °C its H could return within a second, so its rate holds only if that H is carried off.", "vibrations": "estimated", "over_its_transition_state_from_the_bound_molecule": {"log10_prefactor_per_second_at_250_C": 10.3, "arrhenius_activation_energy_eV_at_250_C": {"r²SCAN+rVV10": 1.88, "rev-vdW-DF2": 2.04, "optB88-vdW": 2.09}, "log10_rate_constant_per_second": {"r²SCAN+rVV10": [-12.1, -7.8, -4.9], "rev-vdW-DF2": [-13.9, -9.3, -6.1], "optB88-vdW": [-14.5, -9.8, -6.5], "spread": [2.4, 2.0, 1.6]}}, "log10_reverse_rate_constant_per_second": {"r²SCAN+rVV10": [0.6, 2.5, 3.9], "rev-vdW-DF2": [0.2, 2.3, 3.7], "optB88-vdW": [0.1, 2.1, 3.5], "spread": [0.5, 0.4, 0.4]}, "log10_chance_that_a_colliding_molecule_reacts_before_it_leaves": {"r²SCAN+rVV10": [-23.4, -20.6, -18.6], "rev-vdW-DF2": [-26.4, -23.0, -20.6], "optB88-vdW": [-23.5, -20.6, -18.6], "spread": [3.0, 2.4, 2.0]}, "log10_rate_per_site_per_second_if_it_were_the_only_reaction": {"r²SCAN+rVV10": [-19.3, -16.5, -14.6], "rev-vdW-DF2": [-22.3, -18.9, -16.6], "optB88-vdW": [-19.4, -16.6, -14.6], "spread": [3.0, 2.4, 2.0]}}, {"equation": "Hf(MeCp)₂Me(OMe) → Hf(MeCp)₂(OMe)* + Me*", "vibrations": "estimated", "over_its_transition_state_from_the_bound_molecule": {"log10_prefactor_per_second_at_250_C": 10.2, "log10_rate_constant_per_second": {"r²SCAN+rVV10": [-17.8, -12.5, -8.8], "rev-vdW-DF2": [-19.0, -13.5, -9.7], "optB88-vdW": [-19.0, -13.4, -9.6], "spread": [1.2, 1.0, 0.9]}}, "log10_rate_per_site_per_second_if_it_were_the_only_reaction": {"r²SCAN+rVV10": [-25.0, -21.2, -18.6], "rev-vdW-DF2": [-27.4, -23.1, -20.3], "optB88-vdW": [-23.9, -20.2, -18.5], "spread": [3.5, 2.9, 1.8]}}]}}, "on_the_layer_with_one_molecule_missing": {"the_layer_alone": {"room_above_the_roomiest_site_Å": 2.9, "work_function_eV": 3.57, "dipole_e_Å": 1.39}, "binding": {"value": {"quantity": "adsorption energy of the whole precursor, which is negative where it binds", "eV": {"r²SCAN+rVV10": -0.7, "optB88-vdW": -0.81, "rev-vdW-DF2": -0.51}, "agreement": "The slab's 3 methods with dispersion agree on the sign, and span 0.30 eV, or 43% of r²SCAN+rVV10's value."}, "held_by": "no bond or hydrogen bond, going by distances", "shortest_distances_Å": {"its H to the face's Ru": 2.81}, "height_of_its_Hf_above_the_undisturbed_layer's_highest_heavy_atom_Å": 2.2, "bader_charge_of_the_bound_molecule_e": -0.03}, "reactions": [{"sort": "scission of one of its C–H bonds", "equation": "Hf(MeCp)₂Me(OMe) → C₁₄H₁₉HfO* + H*, by C–H scission", "outcome": "DFT converged a saddle, which in the learned potential leads from the whole precursor to the products. On the way in between the inhibitors, the potential found no hump that lay above both its own top of the reaction and a level 1.1 eV under the gas.", "values": [{"quantity": "energy of the saddle, from the layer and the gas apart", "eV": {"r²SCAN+rVV10": 0.23, "optB88-vdW": 0.29, "rev-vdW-DF2": 0.5}, "agreement": "The slab's 3 methods with dispersion agree on the sign, and span 0.27 eV, or 117% of r²SCAN+rVV10's value."}, {"quantity": "barrier, from the bound precursor to the saddle", "eV": {"r²SCAN+rVV10": 0.92, "optB88-vdW": 1.1, "rev-vdW-DF2": 1.02}, "agreement": "The slab's 3 methods with dispersion span 0.18 eV, or 20% of r²SCAN+rVV10's value."}, {"quantity": "that top less the same reaction's on the clean face, each from its own reactants apart, in its own cell and at its own best site, which needn't be the same one", "eV": {"r²SCAN+rVV10": 2.55, "optB88-vdW": 1.87, "rev-vdW-DF2": 2.23}, "agreement": "The slab's 3 methods with dispersion agree on the sign, and span 0.68 eV, or 27% of r²SCAN+rVV10's value."}, {"quantity": "reaction energy with all the products on the surface, from the layer and the gas apart", "eV": {"r²SCAN+rVV10": -0.44, "optB88-vdW": -0.25, "rev-vdW-DF2": -0.07}, "agreement": "The slab's 3 methods with dispersion agree on the sign, and span 0.37 eV, or 84% of r²SCAN+rVV10's value."}], "states": [{"state": "the reaction's top", "energy_eV": 0.23, "lengths_Å": {"C192–H194": 1.65, "H194–Ru82": 1.73, "C192–Ru82": 2.43}, "height_of_its_Hf_above_the_undisturbed_layer's_highest_heavy_atom_Å": 1.3, "bonded_neighbours_Å": {"Ru82": "H194 1.73, C192 2.43, 9 Ru at 2.60 to 2.76", "C192": "H196 1.09, H195 1.09, O193 1.37, Ru82 2.43", "H194": "Ru82 1.73"}, "bader_charges_e": {"Ru82": 0.09, "C192": 0.49, "H194": -0.12}, "work_function_eV": 3.17, "dipole_e_Å": 1.73}, {"state": "the products on the surface", "energy_eV": -0.44, "lengths_Å": {"C192–H194": 3.2, "H194–Ru82": 2.01, "C192–Ru82": 2.51}, "height_of_its_Hf_above_the_undisturbed_layer's_highest_heavy_atom_Å": 1.2, "bonded_neighbours_Å": {"Ru82": "H196 1.92, H194 2.01, C192 2.51, 9 Ru at 2.54 to 2.78", "C192": "H195 1.10, H196 1.16, O193 1.39, Ru83 2.18, Ru82 2.51", "H194": "Ru81 1.79, Ru86 1.84, Ru82 2.01"}, "bader_charges_e": {"Ru82": 0.1, "C192": 0.4, "H194": -0.25}, "work_function_eV": 3.24, "dipole_e_Å": 1.67}], "positions_Å": {"the reaction's top": "Ru82 8.05 3.16 12.41; Hf161 7.00 4.53 17.62; C162 8.52 2.52 17.86; C163 7.76 2.50 19.05; C164 6.92 1.37 19.52; C165 8.06 3.69 19.75; C166 9.05 4.41 19.03; C167 9.32 3.69 17.85; H168 8.48 1.77 17.09; H169 6.54 0.78 18.69; H170 6.07 1.71 20.11; H171 7.52 0.70 20.15; H172 7.64 3.98 20.70; H173 9.50 5.34 19.32; H174 10.01 4.00 17.07; C175 5.36 6.46 17.40; C176 5.55 6.35 18.81; C177 4.48 6.09 19.81; C178 6.90 6.64 19.07; C179 7.55 6.93 17.84; C180 6.58 6.85 16.81; H181 4.43 6.28 16.89; H182 4.86 5.57 20.69; H183 3.67 5.49 19.39; H184 4.05 7.04 20.15; H185 7.36 6.63 20.05; H186 8.58 7.22 17.73; H187 6.75 7.00 15.75; C188 5.10 3.45 18.12; H189 4.26 3.90 17.59; H190 5.14 2.39 17.84; H191 4.86 3.49 19.18; C192 7.99 3.41 14.83; O193 7.17 4.12 15.66; H194 8.08 4.46 13.56; H195 7.75 2.34 14.80; H196 9.04 3.57 15.05"}}, {"sort": "scission of its Hf–Me bond", "equation": "Hf(MeCp)₂Me(OMe) → Hf(MeCp)₂(OMe)* + Me*", "outcome": "DFT converged a saddle. On the way in between the inhibitors, the potential found no hump that lay above both its own top of the reaction and a level 1.1 eV under the gas.", "doubts": ["Some of these results are doubtful; see the notes after them."], "values": [{"quantity": "energy of the saddle, from the layer and the gas apart", "eV": {"r²SCAN+rVV10": 0.96, "optB88-vdW": 0.97, "rev-vdW-DF2": 1.22}, "agreement": "The slab's 3 methods with dispersion agree on the sign, and span 0.26 eV, or 27% of r²SCAN+rVV10's value."}, {"quantity": "barrier, from the bound precursor to the saddle", "eV": {"r²SCAN+rVV10": 1.66, "optB88-vdW": 1.78, "rev-vdW-DF2": 1.73}, "agreement": "The slab's 3 methods with dispersion span 0.12 eV, or 7% of r²SCAN+rVV10's value."}, {"quantity": "reaction energy with all the products on the surface, from the layer and the gas apart", "eV": {"r²SCAN+rVV10": 0.06, "optB88-vdW": 0.14, "rev-vdW-DF2": 0.27}, "agreement": "The slab's 3 methods with dispersion agree on the sign, and span 0.21 eV, about a value near zero."}], "states": [{"state": "the reaction's top", "energy_eV": 0.96, "lengths_Å": {"Hf161–C188": 2.89, "C188–Ru76": 2.32}, "height_of_its_Hf_above_the_undisturbed_layer's_highest_heavy_atom_Å": 1.3, "bonded_neighbours_Å": {"Ru76": "C149 2.15, C148 2.24, C188 2.32, 9 Ru at 2.61 to 2.97", "Hf161": "O193 1.93, 10 C at 2.46 to 2.55", "C188": "H191 1.08, H190 1.09, H189 1.10, Ru76 2.32"}, "bader_charges_e": {"Ru76": 0.27, "Hf161": 2.24, "C188": -0.32}, "work_function_eV": 2.24, "dipole_e_Å": 2.53}, {"state": "the products on the surface", "energy_eV": 0.06, "lengths_Å": {"Hf161–C188": 5.47, "C188–Ru76": 2.13}, "height_of_its_Hf_above_the_undisturbed_layer's_highest_heavy_atom_Å": 2.5, "bonded_neighbours_Å": {"Ru76": "C188 2.13, C148 2.16, C149 2.20, 9 Ru at 2.61 to 2.90", "Hf161": "O193 1.92, 10 C at 2.45 to 2.51", "C188": "H189 1.10, H190 1.14, H191 1.14, Ru76 2.13, Ru96 2.29, Ru80 2.41"}, "bader_charges_e": {"Ru76": 0.31, "Hf161": 1.98, "C188": -0.32}, "moments_muB": {"cell": 0.88, "Ru76": 0.0, "Hf161": 0.59, "C188": 0.0}, "work_function_eV": 3.12, "dipole_e_Å": 1.78}], "notes_on_the_results": {"doubts": ["Its saddle wasn't followed down to the reactants and the products.", "Its product has a HfC₁₃H₁₇O with no bond to the face or the layer. Whether that would stay wasn't calculated."]}}], "not_searched": ["No attack on the inhibitor was searched, since none of the usual sorts suits it and this precursor."], "rates": {"celsius": [150, 250, 350], "gas_pressure_Pa": 10, "log10_collisions_with_a_site_per_second": [4.1, 4.1, 4.0], "the_whole_molecule": {"vibrations": "estimated", "entropy_of_adsorption_J_per_mol_K_at_250_C_and_1_bar": -209, "desorption": {"log10_rate_constant_per_second": {"r²SCAN+rVV10": [11.8, "at once", "at once"], "rev-vdW-DF2": ["at once", "at once", "at once"], "optB88-vdW": [10.5, 12.1, "at once"]}}, "log10_share_of_sites_taken_if_it_did_not_react": {"r²SCAN+rVV10": [-7.6, -9.1, -10.0], "rev-vdW-DF2": [-9.8, -10.8, -11.5], "optB88-vdW": [-6.3, -8.0, -9.1], "spread": [3.5, 2.8, 2.4]}}, "reactions": [{"equation": "Hf(MeCp)₂Me(OMe) → C₁₄H₁₉HfO* + H*, by C–H scission", "note": "By r²SCAN+rVV10 at 150 °C its H could return within a second, so its rate holds only if that H is carried off.", "vibrations": "estimated", "over_its_transition_state_from_the_bound_molecule": {"log10_prefactor_per_second_at_250_C": 10.5, "arrhenius_activation_energy_eV_at_250_C": {"r²SCAN+rVV10": 0.74, "rev-vdW-DF2": 0.84, "optB88-vdW": 0.92}, "log10_rate_constant_per_second": {"r²SCAN+rVV10": [1.6, 3.3, 4.5], "rev-vdW-DF2": [0.5, 2.4, 3.7], "optB88-vdW": [-0.5, 1.6, 3.0], "spread": [2.1, 1.7, 1.5]}}, "log10_reverse_rate_constant_per_second": {"r²SCAN+rVV10": [5.1, 6.5, 7.5], "rev-vdW-DF2": [6.2, 7.4, 8.3], "optB88-vdW": [6.5, 7.7, 8.5], "spread": [1.4, 1.2, 1.0]}, "log10_chance_that_a_colliding_molecule_reacts_before_it_leaves": {"r²SCAN+rVV10": [-10.2, -9.8, -9.6], "rev-vdW-DF2": [-13.4, -12.5, -11.8], "optB88-vdW": [-10.9, -10.5, -10.1], "spread": [3.2, 2.7, 2.2]}, "log10_rate_per_site_per_second_if_it_were_the_only_reaction": {"r²SCAN+rVV10": [-6.0, -5.8, -5.5], "rev-vdW-DF2": [-9.3, -8.4, -7.8], "optB88-vdW": [-6.8, -6.4, -6.1], "spread": [3.3, 2.6, 2.3]}}, {"equation": "Hf(MeCp)₂Me(OMe) → Hf(MeCp)₂(OMe)* + Me*", "note": "By r²SCAN+rVV10 at 150 °C its product mostly falls back, so its rate rests on the assumed further step, and would be higher if that is quicker, as when its parts move apart on the metal or one of them desorbs.", "vibrations": "estimated", "over_its_transition_state_from_the_bound_molecule": {"log10_prefactor_per_second_at_250_C": 10.2, "log10_rate_constant_per_second": {"r²SCAN+rVV10": [-8.7, -5.1, -2.7], "rev-vdW-DF2": [-9.6, -5.8, -3.2], "optB88-vdW": [-10.1, -6.3, -3.6], "spread": [1.4, 1.2, 0.9]}}, "log10_rate_per_site_per_second_if_it_were_the_only_reaction": {"r²SCAN+rVV10": [-17.0, -16.8, -16.6], "rev-vdW-DF2": [-19.7, -18.8, -18.3], "optB88-vdW": [-17.9, -17.5, -17.3], "spread": [2.7, 2.0, 1.7]}}]}}, "run_times": ["annealing of the layer with the learned potential PET-MAD and D3(BJ), 2 runs (160 to 175 atoms): 296 to 1,172 s each on 16 vCPUs (AMD EPYC, Intel Xeon).", "search for the precursor's poses on the layer with the learned potential PET-MAD and D3(BJ), 2 runs (196 to 211 atoms): 1,019 to 1,128 s each on 16 vCPUs (AMD EPYC).", "search for the precursor's reaction in the layer with the learned potential PET-MAD and D3(BJ), 4 runs (196 to 211 atoms): 3,134 to 4,527 s each on 16 vCPUs (AMD EPYC).", "r²SCAN+rVV10 relaxation of a molecule in the DFT code, with the learned potential PET-MAD choosing the steps (36 atoms): 74 s on 16 vCPUs (AMD EPYC).", "r²SCAN+rVV10 single point of a molecule in the DFT code, with a search for lower electronic states (36 atoms): 57 s on 16 vCPUs (AMD EPYC).", "r²SCAN+rVV10 relaxation, with the learned potential PET-MAD choosing the steps, 18 runs (160 to 211 atoms): 80 to 3,391 s each on 16 vCPUs (AMD EPYC, Intel Xeon).", "anneals by molecular dynamics, and relaxations with a learned potential, and not DFT, 10 runs (196 to 211 atoms): 133 to 231 s each on one shared H100.", "a run of the DFT code that needed more memory, 3 runs (211 atoms): 1,124 to 7,597 s each on 16 vCPUs (AMD EPYC, Intel Xeon).", "r²SCAN+rVV10 single point, with a search for lower electronic states, 6 runs (196 to 211 atoms): 742 to 3,251 s each on 32 vCPUs (AMD EPYC, Intel Xeon).", "r²SCAN+rVV10 single point, with a search for lower electronic states, 10 runs (160 to 211 atoms): 1,825 to 8,279 s each on 16 vCPUs (AMD EPYC, Intel Xeon).", "r²SCAN+rVV10 search for a saddle in the DFT code, with the learned potential PET-MAD choosing the steps, 6 runs (196 to 211 atoms): 677 to 2,088 s each on 16 vCPUs (AMD EPYC).", "r²SCAN+rVV10 relaxation, with the learned potential PET-MAD choosing the steps, 3 runs (196 to 211 atoms): 713 to 2,634 s each on 32 vCPUs (AMD EPYC, Intel Xeon).", "rev-vdW-DF2 single point, with a search for lower electronic states, 10 runs (160 to 211 atoms): 897 to 1,424 s each on 16 vCPUs (AMD EPYC, Intel Xeon).", "optB88-vdW single point, with a search for lower electronic states, 10 runs (160 to 211 atoms): 955 to 3,180 s each on 16 vCPUs (AMD EPYC, Intel Xeon).", "rev-vdW-DF2 single point of a molecule in the DFT code, with a search for lower electronic states (36 atoms): 27 s on 16 vCPUs (AMD EPYC).", "optB88-vdW single point of a molecule in the DFT code, with a search for lower electronic states (36 atoms): 40 s on 16 vCPUs (Intel Xeon).", "rev-vdW-DF2 single point, with a search for lower electronic states, 3 runs (196 to 211 atoms): 404 to 1,612 s each on 32 vCPUs (AMD EPYC, Intel Xeon).", "optB88-vdW single point, with a search for lower electronic states, 3 runs (196 to 211 atoms): 457 to 538 s each on 32 vCPUs (AMD EPYC, Intel Xeon)."]}